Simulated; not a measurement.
{"formula": "SrCu2Se2", "space_group": "I4/mmm", "property": "spin–orbit splittings at the band edges", "method": {"name": "r²SCAN with spin–orbit coupling", "program": "dft", "known_error": "In our tests on 11 semiconductors with no atom heavier than tellurium, r²SCAN's split-off energies were typically 5% under the measured ones (in Carrier and Wei, arXiv:cond-mat/0403409), while its gaps are usually too narrow, and its spin splittings have had only one test against measurement (Sakano et al., arXiv:1205.3005)."}, "notes": ["The bands, and so the gap, were made self-consistent with spin–orbit coupling, with no atom moved.", "The crystal has an inversion, which with time reversal keeps every level twofold, so no band's spins are split.", "Coordinates of k are in the reciprocal axes of the conventional cell.", "The remaining notes are on the crystal's structure and ground state.", "r²SCAN puts Cu's and Ag's filled d levels too high, so such a compound's gap is typically 0.6 to 1.1 eV too narrow, and can close."], "caution": "The crystal's structure or ground state is in some doubt; see the notes after the results.", "values": {"r²SCAN_gap_without_the_coupling_eV": 1.22, "r²SCAN_gap_with_the_coupling_eV": 1.21, "valence_top_at": "near k = (0.11, 0.11, 1)", "conduction_bottom_at": "Γ", "valence_spin_splitting_meV": 0, "valence_spin_splitting_coefficient_α_eV_Å": 0, "conduction_spin_splitting_meV": 0, "conduction_spin_splitting_coefficient_α_eV_Å": 0}, "structure": {"cell": {"a": 3.912, "c": 13.149}, "sites": [["Sr", "2a", 0, 0, 0], ["Cu", "4d", 0, 0.5, 0.25], ["Se", "4e", 0, 0, 0.3688]], "relaxed_in": "r²SCAN", "starting_structure": "a calculated one from the Open Quantum Materials Database"}, "ground_state": {"method": "r²SCAN", "program": "dft", "energy_above_hull_meV_per_atom": 87, "magnetic_order": "none"}, "notes_on_the_results": {"notes": ["Without the coupling, neither edge is a threefold level that lies clear of the other bands, so no split-off energy is given.", "The remaining notes are on the crystal's structure and ground state.", "Another structure of this formula, one built by analogy in space group Pnma, lies 51 meV per atom below the crystal."]}, "run_times": {"this_property": ["r²SCAN+SOC single point with band energies (5 atoms, 100 k-points, with a search for the band edges over many further k-points): 8 s on 16 vCPUs (AMD EPYC)."]}}